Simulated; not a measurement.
{"formula": "TbB2", "space_group": "P6/mmm", "property": "relaxed structure and ground state", "method": {"name": "vdW-DF3-opt2", "program": "VASP 6.6.1", "in_general": "The crystal is relaxed with density functional theory in VASP, a plane-wave PAW code, using vdW-DF3-opt2, a nonlocal van der Waals functional, with spin. DFT starts from a learned potential's guess (PET-MAD or PET-OMat) where that lies near the starting structure, and from the starting structure too where the guess goes far. A few collinear magnetic orders are tried wherever a moment survives, and the relaxation keeps the starting symmetry unless such an order lowers it. All this is at 0 K, for perfectly ordered crystals, without zero-point energy, spin–orbit coupling or a Hubbard U. VASP gives the energies, forces and stresses, and our own optimiser moves the atoms and the cell, with the stress corrected for the finite cutoff.", "caveats": ["Holding 4f in the core can leave false steps in formation energy against La and Lu, which keep it in the valence. We haven't measured them in vdW-DF3-opt2. A frozen 4f shell overstates the lanthanides' contraction. In our r²SCAN tests against measured cells, insulators' volumes were typically 2% too large with Pr or Nd and 1 to 2% too small with Dy to Tm, against 0.5% too large with Y, La or Lu.", "Our PAW files hold the 4f electrons of Tb in the core, as those of a trivalent ion, so its 4f moments and levels are left out unless a method treats that shell by name."]}, "notes": ["Tb is calculated as trivalent, with its 4f electrons held in the core, so their moment and levels are left out.", "Holding 4f in the core can leave false steps in formation energy against La and Lu, which keep it in the valence. We haven't measured them in vdW-DF3-opt2. A frozen 4f shell overstates the lanthanides' contraction. In our r²SCAN tests against measured cells, insulators' volumes were typically 2% too large with Pr or Nd and 1 to 2% too small with Dy to Tm, against 0.5% too large with Y, La or Lu."], "values": {"volume_Å3_per_atom": 12.11, "density_g_per_cm3": 8.25, "formation_energy_eV_per_atom": -0.596, "band_gap_eV": 0.0, "magnetic_order_without_4f_moments": "none"}, "structure": {"cell": {"a": 3.285, "c": 3.887}, "sites": [["Tb", "1a", 0, 0, 0], ["B", "2d", "1/3", "2/3", 0.5]], "relaxed_in": "vdW-DF3-opt2", "starting_structure": "a measured one from the Crystallography Open Database", "before_relaxation": {"space_group": "P6/mmm", "cell": {"a": 3.296, "c": 3.889}, "sites": [["Tb", "1a", 0, 0, 0], ["B", "2d", "1/3", "2/3", 0.5]]}}, "measured": ["Measured at an unlisted temperature: a = 3.296 Å and c = 3.889 Å (High Temperatures-High Pressures 22, 453, 1990; COD 1510844). The relaxed volume is 0.7% smaller."], "notes_on_the_results": {"notes": ["Relaxed TbB₂: space group P6/mmm, 3 atoms in the primitive cell, 12.11 Å³ per atom, 8.25 g/cm³", "Neighbours: Tb has 12 B at 2.72 Å and 6 Tb at 3.28 Å. B has 3 B at 1.90 Å and 6 Tb at 2.72 Å.", "Formation energy: −0.596 eV per atom, from hcp Tb (space group P6_3/mmc) and α-rhombohedral B (space group R-3m).", "Magnetism: no moments. No lower state came from starting with parallel spins. Tb's 4f moment is left out, since its 4f electrons are held in the core.", "Band gap (vdW-DF3-opt2): none, so it is a metal. The density of states at the Fermi level, averaged over about 0.1 eV, is 0.40 per eV per atom."]}, "run_times": {"this_calculation": ["VASP, vdW-DF3-opt2 single point, 3 runs (3 atoms, light settings): from 9 s (180 k-points, spin-polarised) to 18 s (800 k-points) on 16 vCPUs (AMD EPYC), summing to 40 s.", "The learned potential PET-OMat, finite-difference Hessian to precondition DFT's relaxation, 2 runs (3 atoms): 10 to 11 s each on 4 vCPUs (AMD EPYC).", "VASP, vdW-DF3-opt2 relaxation, 2 runs (3 atoms, 3 steps): 43 s (648 k-points) and 43 s (3,584 k-points) on 16 vCPUs.", "VASP, vdW-DF3-opt2 single point with band energies (3 atoms, 1,440 k-points, bands at 248 k-points): 21 s on 16 vCPUs (Intel Xeon).", "Together these used 41 vCPU-minutes."]}}